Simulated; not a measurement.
{"formula": "Nb2V2W3", "space_group": "C2/m", "property": "plasma frequency and Fermi velocity", "method": {"name": "r²SCAN", "program": "The DFT code and BoltzTraP2 26.3.1", "known_error": "In our tests on 28 metals, its plasma frequencies missed the measured ones by 13% in the median and were mostly too high, most of all in the magnets Fe and FeSn, at 1.7 and 2.6 times the measured."}, "notes": ["BoltzTraP2 interpolated the bands from 4237 irreducible k-points. The sums over the Fermi surface are at 300 K, without spin–orbit coupling. The plasma frequency is Drude's, unscreened. All electrons are taken to have one mean free path λ, which isn't calculated. Correlations that make electrons heavier are left out."], "structure": {"cell": {"a": 10.005, "b": 3.16, "c": 7.05, "beta": 98.65}, "sites": [["Nb", "4i", 0.427, 0, 0.2815], ["V", "4i", 0.2911, 0, 0.8614], ["W", "2a", 0, 0, 0], ["W", "4i", 0.1478, 0, 0.4265]], "relaxed_in": "r²SCAN", "starting_structure": "a calculated one from the Alexandria database"}, "values": {"plasma_frequency_eV": 5.78, "rms_fermi_velocity_1e5_m_per_s": 4.66, "resistivity_times_mean_free_path_1e-16_ohm_m2": 7.66, "lowest_plasma_frequency_eV": 4.81, "highest_plasma_frequency_eV": 6.74, "resistivity_times_mean_free_path_along_best_axis_1e-16_ohm_m2": 5.64, "resistivity_times_mean_free_path_along_worst_axis_1e-16_ohm_m2": 10.8}, "ground_state": {"method": "r²SCAN", "program": "dft", "energy_above_hull_meV_per_atom": 68, "magnetic_order": "none"}, "notes_on_the_results": {"notes": ["The plasma frequency is 6.74 eV along b, 5.63 at 3° from c and 4.81 at 3° from the normal to the bc plane, with a root mean square of 5.78. On their own k-mesh, these sums have 0.93 states per eV and atom at the Fermi level.", "The resistivity times λ is 5.64 × 10⁻¹⁶ Ω m² along b, 8.22 at 2° from c and 10.8 at 2° from the normal to the bc plane, with a harmonic mean of 7.66."]}, "run_times": {"this_property": ["r²SCAN single point with band energies, 9 runs (7 atoms, 450 k-points): from 8 s (bands at 514 k-points) to 58 s (bands at 1,412 k-points) on 16 vCPUs, summing to 2.6 min.", "BoltzTraP2, band interpolation and Boltzmann transport, 3 runs (7 atoms, 10 bands): from 9 s (208 irreducible k-points) to 13 s (1,403 irreducible k-points) on 4 vCPUs (Intel Xeon), summing to 33 s.", "BoltzTraP2, band interpolation and Boltzmann transport (7 atoms, 10 bands, 4,237 irreducible k-points): 51 s on 32 vCPUs (Intel Xeon).", "Together these used 72 vCPU-minutes."]}}